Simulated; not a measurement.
{"step": "a step that breaks As1–H250, As8–H248 and Ga14–As23 and forms As8–As23 and H248–H250, which the search gave in place of As–H + HCl → As–Cl + H₂", "site": "a dangling bond on As, backed by one As, one Ga and one In", "place": "1.4 Å into the In₀.₅Ga₀.₅As from interface 2, the lower As-terminated (001) face of In₀.₅Ga₀.₅As under Al₂O₃", "stack": "Al₂O₃ on As-terminated In₀.₅Ga₀.₅As(001)", "model": "The clean cell has 247 atoms and is 11.8 × 11.7 Å in the plane. It repeats 20 Å of In₀.₅Ga₀.₅As and 12 Å of amorphous Al₂O₃, with no vacuum. The cell is a periodic stack of 20 Å of In₀.₅Ga₀.₅As(001), at its own r²SCAN lattice in the plane, and 12 Å of amorphous Al₂O₃, of about 3.2 g/cm³. The alloy is ordered, with In and Ga in alternate planes that are normal to the interface. The channel's two faces have 13 As–Al and 4 As–H bonds, and 4 As–As between their own atoms. The film has just enough oxygen to close every shell. The learned potentials NEP89 and PET-MAD melted the film and cooled it over about 110 ps, with restraints that kept the faces' chosen bonds, the layers and a small dipole, and kept it from crystallising. It was chosen from several such quenches for a clean gap and a weak field in the channel, in r²SCAN. r²SCAN made and undid 12 defects in it, to let it settle, and relaxed its atoms and its period. A real interface has many local structures, and this is only one model. Its faces' As was allowed to bond to the film's metal but not to O, which sets a large dipole. Seven As atoms there are threefold. In HSE06 the film's bands, and probably its defects' levels with them, lie 1.7 eV lower against the channel than on a cation-terminated (001) face, and the barrier for electrons is 1.1 eV in place of 2.8. Measured barriers are nearer the latter.", "method": "Plane-wave PAW DFT in our DFT code, with waves that fade out about a cutoff of 510 eV and end at 561, the one k-point (¼, ¼, ¼) and 0.01 eV of Gaussian smearing. A model of springs sketched routes for this step, with its possible partners and the sides from which they meet. PET-MAD and another learned potential followed those, and proposed 6 routes. The meta-GGA r²SCAN took a single point at each one's top, and relaxed the ends of each, with all atoms free in a fixed lattice. It ran a climbing-image nudged elastic band of five inner images on 2 of them, and the one with about the lowest top is given, with a preference for the named bonds and for low ends. The screened hybrid HSE06 then relaxed that route's ends and band again. The values in the double range-separated hybrid HISS are single points on HSE06's structures. The values in r²SCAN+rVV10 and the GGA RPBE are single points on r²SCAN's structures. The periodic images of each stage's fitted dipole are removed by this study's own model of layered dielectrics. Every functional's start, top and end were solved with a search for lower electronic states. This is one step at one site of one model, and another mechanism can be lower. The energies have no vibrations, tunnelling or temperature.", "known_errors": "Against 10 measured activation energies of H₂'s reaction with dangling bonds and of the H's loss, with zero-point terms, HSE06 was 0.35 eV off on average (16% of their size). That missed our marks, but beat predicting no change between like cases. The others' mean misses were: HISS 0.36 eV (17%), r²SCAN 0.39 eV (18%). At the Si and Ge of a channel, its barriers counted from H₂ in the gas were on average 0.33 eV too low (21%), and its energies to free an H atom 0.48 eV too high (18%). Some of the measured barriers count from H₂ dissolved in the oxide, which could move that first error by 0.1 eV (6%) either way. Those are all in Si, SiGe, SiC or SiO₂, and no other material's, passivant's or step's energy was checked. In 162 cases drawn at random, a wider search from another seed found a top over 0.1 eV lower in r²SCAN for 11, by up to 1.05 eV (65% of its barrier). In 124 cases, VASP's r²SCAN barrier on the same structures differed by 0.01 eV on average (0.9%). A site alone was relaxed once from the clean stack's structure, with no search for lower forms. ", "notes": ["The path was begun for the named step, so a more direct one between these ends can be much lower.", "In HSE06 and r²SCAN the step between the relaxed ends differs from its name, as As1–H250 also breaks, Cl249–H250 is parted at both ends, As8–As23 also forms and As8–Cl249 is parted at both ends."], "conventions": "The reaction energy is the end's less the start's. Each is this route's own local minimum, with the reactants or the products side by side, and their lowest form can lie well under it. Atoms keep their numbers in the clean stack, but for added ones and the site's own H, which follow those, and z runs across the layers. Each near atom is given in one periodic image, so a bond may cross the cell's edge. An IAO charge is an atom's charge in our DFT code's intrinsic atomic orbitals.", "bonds_in_HSE06": {"broken": ["As1–H250", "As8–H248", "Ga14–As23"], "formed": ["As8–As23", "H248–H250"]}, "barrier_eV": {"HSE06": 1.89, "HISS": 2.19, "r²SCAN": 1.73, "r²SCAN+rVV10": 1.71, "RPBE": 1.49}, "reverse_barrier_eV": {"HSE06": 0.83, "HISS": 0.93, "r²SCAN": 0.74, "r²SCAN+rVV10": 0.74, "RPBE": 0.77}, "reaction_energy_eV": {"HSE06": 1.06, "HISS": 1.26, "r²SCAN": 0.99, "r²SCAN+rVV10": 0.97, "RPBE": 0.73}, "eV over the neutral passivated site alone and HCl in the gas": {"start": {"HSE06": -0.52, "HISS": -0.7, "r²SCAN": -0.79, "r²SCAN+rVV10": -1.08, "RPBE": 0.2}, "top": {"HSE06": 1.37, "HISS": 1.49, "r²SCAN": 0.94, "r²SCAN+rVV10": 0.63, "RPBE": 1.69}, "end": {"HSE06": 0.54, "HISS": 0.56, "r²SCAN": 0.21, "r²SCAN+rVV10": -0.11, "RPBE": 0.92}}, "eV over the neutral passivated site alone and H₂ in the gas": {"start": {"HSE06": -0.94, "HISS": -1.16, "r²SCAN": -0.94, "r²SCAN+rVV10": -1.01, "RPBE": -0.37}, "top": {"HSE06": 0.95, "HISS": 1.03, "r²SCAN": 0.79, "r²SCAN+rVV10": 0.7, "RPBE": 1.13}, "end": {"HSE06": 0.12, "HISS": 0.1, "r²SCAN": 0.05, "r²SCAN+rVV10": -0.04, "RPBE": 0.36}}, "reaction_energy_between_the_separated_parts_eV": {"HSE06": 0.42, "HISS": 0.46, "r²SCAN": 0.15, "r²SCAN+rVV10": -0.07, "RPBE": 0.56}, "agreement_of_the_functionals": {"spread_of_the_barrier": "0.70 eV, or 37% of HSE06's barrier", "all_give_the_reaction_energy_one_sign": true}, "paths": {"HSE06": {"distance_along_it_angstrom": [0.0, 2.44, 3.97, 5.33, 6.56, 8.18, 9.65], "uncorrected_energy_eV": [0.0, 1.22, 1.89, 1.36, 1.32, 1.19, 1.07], "lengths_angstrom": {"As1–H250": [1.51, 1.51, 1.79, 2.75, 2.71, 2.85, 3.46], "As8–As23": [3.42, 3.39, 3.38, 3.01, 2.49, 2.48, 2.49], "As8–H248": [1.49, 1.52, 1.84, 2.62, 2.7, 3.05, 3.84], "As8–Cl249": [3.19, 3.01, 2.31, 2.55, 3.35, 3.34, 3.26], "Ga14–As23": [2.49, 2.47, 2.53, 2.55, 3.24, 3.25, 3.26], "H248–H250": [3.41, 1.83, 0.96, 0.75, 0.75, 0.76, 0.75], "Cl249–H250": [2.38, 2.69, 2.68, 2.66, 2.73, 2.82, 3.21]}}, "r²SCAN": {"distance_along_it_angstrom": [0.0, 1.73, 3.34, 4.38, 6.08, 8.32, 9.36], "uncorrected_energy_eV": [0.0, 0.53, 1.49, 1.72, 1.26, 1.06, 1.0], "lengths_angstrom": {"As1–H250": [1.51, 1.51, 1.52, 1.81, 2.77, 2.87, 3.44], "As8–As23": [3.43, 3.4, 3.54, 3.37, 2.56, 2.5, 2.5], "As8–H248": [1.49, 1.49, 1.54, 1.85, 2.69, 3.29, 3.76], "As8–Cl249": [3.2, 3.2, 2.56, 2.34, 3.19, 3.33, 3.25], "Ga14–As23": [2.49, 2.48, 2.49, 2.53, 2.79, 3.3, 3.23], "H248–H250": [3.42, 2.35, 1.49, 0.94, 0.75, 0.75, 0.75], "Cl249–H250": [2.4, 2.63, 2.71, 2.71, 2.61, 2.89, 3.22]}}}, "hydrogen's_vibrations_in_r²SCAN": {"moving_atoms_with_all_others_held": ["H248", "H250"], "harmonic_modes_per_cm": {"start": [534, 556, 588, 666, 2195, 2312], "top": [430, 606, 952, 1033, 1137, 1492], "end": [167, 275, 421, 510, 575, 4242]}, "note": "The top's unstable mode needs atoms that are held here, so it isn't among these, and the top's zero-point term keeps a mode too many.", "zero_point_energy_to_add_eV": {"barrier": {"H": -0.074, "D": -0.053}, "reverse_barrier": {"H": -0.033, "D": -0.024}, "reaction_energy": {"H": -0.041, "D": -0.029}}}, "rates": {"about": "Estimates as (kT/h) exp(−barrier/kT), with any zero-point term above, and with no entropy or tunnelling. They are for atoms that already lie as at that end, so the supply of a reactant isn't in them. A barrier under 0.15 eV has none, nor has a path with no top between its ends, or an end that is held or that lies over a dip. The isotope ratio is from the harmonic partition functions of the modes above. An error of 0.1 eV is a factor of 18 at 125 °C, and of 6 at 400 °C.", "forward at 125 °C": {"log10_per_second": {"HSE06": -10.1, "HISS": -13.9, "r²SCAN": -8.0, "r²SCAN+rVV10": -7.8, "RPBE": -5.0}, "spread_in_decades": 8.9, "rate_over_that_with_D_for_every_moving_H": 2.0}, "forward at 400 °C": {"log10_per_second": {"HSE06": -0.4, "HISS": -2.7, "r²SCAN": 0.7, "r²SCAN+rVV10": 0.9, "RPBE": 2.5}, "spread_in_decades": 5.2, "rate_over_that_with_D_for_every_moving_H": 1.4}, "reverse at 125 °C": {"log10_per_second": {"HSE06": 2.8, "HISS": 1.6, "r²SCAN": 4.0, "r²SCAN+rVV10": 4.0, "RPBE": 3.6}, "spread_in_decades": 2.4, "rate_over_that_with_D_for_every_moving_H": 2.1}, "reverse at 400 °C": {"log10_per_second": {"HSE06": 7.2, "HISS": 6.4, "r²SCAN": 7.9, "r²SCAN+rVV10": 7.9, "RPBE": 7.6}, "spread_in_decades": 1.5, "rate_over_that_with_D_for_every_moving_H": 1.7}}, "electrons_in_HSE06": {"gap of In₀.₅Ga₀.₅As, eV": 0.52, "start": {"iao_charges": {"H248": 0.03, "Cl249": -0.38, "H250": 0.04, "As8": 0.12}}, "top": {"iao_charges": {"H248": -0.11, "Cl249": -0.15, "H250": 0.04, "As8": 0.25}, "localised orbitals over the valence edge of In₀.₅Ga₀.₅As": [{"eV": 1.15, "spin": "both", "filling": 0.0, "largest_shares": {"As8": 0.12, "Ga14": 0.1, "Cl249": 0.07, "As23": 0.05}}]}, "end": {"iao_charges": {"H248": 0.05, "Cl249": -0.39, "H250": -0.02, "As8": 0.12}}}, "ends_in_HSE06": {"start": [{"atom": "H248", "bonds_angstrom": {"As8": 1.489}}, {"atom": "Cl249", "bonds_angstrom": {"Al182": 2.291}}, {"atom": "H250", "bonds_angstrom": {"As1": 1.506}}, {"atom": "As8", "bonds_angstrom": {"H248": 1.489, "As7": 2.443, "Ga14": 2.522, "In11": 2.685}, "bond_angles_degrees": [93.3, 103.2, 107.6, 110.3, 117.7, 121.9]}], "end": [{"atom": "H248", "bonds_angstrom": {"H250": 0.752}}, {"atom": "Cl249", "bonds_angstrom": {"Al182": 2.327}}, {"atom": "H250", "bonds_angstrom": {"H248": 0.752}}, {"atom": "As8", "bonds_angstrom": {"Ga14": 2.466, "As23": 2.487, "As7": 2.492, "In11": 2.864}, "bond_angles_degrees": [82.3, 92.8, 96.9, 118.1, 124.5, 135.4]}]}, "near_atoms_in_HSE06_angstrom": {"start": {"H250": [0.29, 0.13, -0.55], "H248": [-2.31, -1.9, -1.41], "As1": [1.4, 1.13, -0.38], "Cl249": [0.05, -1.85, -1.85], "As8": [-2.5, -2.19, 0.04], "In9": [-0.17, 2.8, 1.06], "Ga10": [2.79, -0.39, 1.02], "Ga14": [-3.45, -0.12, 1.12], "Al130": [2.26, 0.88, -2.71], "In11": [-0.24, -3.21, 1.08], "O159": [1.21, -0.11, -3.73], "Al182": [-0.51, -0.66, -3.73], "O241": [-2.19, -0.2, -3.21], "As5": [-3.89, 1.97, -0.4], "Al147": [-3.23, 1.21, -2.73], "O193": [-1.85, 2.34, -3.51], "As6": [-1.24, 4.76, -0.29], "O131": [2.5, -2.9, -3.35], "O136": [0.01, -2.09, -4.8], "Al124": [1.83, -1.8, -4.67], "As23": [-4.69, -1.67, 2.62], "Al233": [-3.53, -1.3, -3.67], "O167": [-2.87, -2.87, -3.52], "As7": [-3.86, -4.17, -0.38], "O205": [-4.68, -0.15, -2.93], "As24": [-1.71, -4.52, 2.82], "O156": [-0.91, -4.61, -3.18], "Al111": [-2.8, -4.5, -2.9]}, "top, those over 0.1 Å from the start": {"H250": [0.0, 0.0, 0.0], "H248": [-0.77, -0.47, 0.34], "Cl249": [-0.54, -1.99, -1.71], "As8": [-1.97, -1.85, 0.09], "In9": [0.04, 2.85, 1.01], "Ga10": [2.9, -0.36, 1.0], "Ga14": [-3.31, 0.18, 1.07], "Al130": [2.14, 0.83, -2.67], "In11": [-0.07, -3.26, 1.37], "O159": [1.03, -0.25, -3.56], "Al182": [-0.68, -0.66, -3.83], "O241": [-2.32, -0.22, -3.27], "As5": [-3.86, 2.1, -0.49], "Al147": [-3.33, 1.2, -2.76], "O193": [-1.94, 2.32, -3.55], "As6": [-1.08, 4.82, -0.28], "O131": [2.35, -2.93, -3.3], "O136": [-0.12, -2.15, -4.73], "Al124": [1.71, -1.83, -4.62], "As23": [-4.41, -1.66, 2.42], "Al233": [-3.65, -1.34, -3.68], "O167": [-2.95, -2.9, -3.56], "As7": [-3.6, -4.09, -0.44], "O205": [-4.79, -0.18, -2.91], "As24": [-1.67, -4.61, 2.87]}, "end, those over 0.1 Å from the start": {"H250": [-1.27, 1.44, -1.18], "H248": [-0.94, 0.77, -1.11], "As1": [2.08, 1.6, -0.32], "Cl249": [-0.46, -1.64, -1.56], "As8": [-2.74, -2.09, 0.71], "In9": [0.05, 2.69, 0.93], "Ga10": [2.82, -0.34, 0.9], "Ga14": [-3.22, 0.33, 0.71], "Al130": [2.19, 0.91, -2.64], "In11": [-0.17, -3.24, 1.24], "O159": [1.11, -0.15, -3.57], "Al182": [-0.63, -0.64, -3.65], "O241": [-2.32, -0.11, -3.28], "As5": [-3.92, 2.31, -0.54], "Al147": [-3.32, 1.3, -2.78], "O193": [-1.94, 2.42, -3.53], "O131": [2.4, -2.88, -3.29], "O136": [-0.07, -2.07, -4.68], "Al124": [1.74, -1.74, -4.59], "As23": [-4.42, -2.08, 2.55], "Al233": [-3.64, -1.25, -3.65], "O167": [-2.95, -2.8, -3.48], "As7": [-3.75, -4.1, -0.36], "O205": [-4.78, -0.08, -2.89], "As24": [-1.6, -4.68, 2.89]}}, "other_routes_in_r²SCAN": ["Its top lies 0.10 eV over the given one's, and in it As1–H250 also breaks and Cl249–H250 doesn't change as named."], "run_times": ["r²SCAN relaxation in our DFT code (247 atoms): 162 s on 16 vCPUs (AMD EPYC).", "r²SCAN single point with a search for lower states in our DFT code, 5 runs (247 to 249 atoms): 108 to 208 s each on 32 vCPUs (AMD EPYC, Intel Xeon).", "sketches of the reaction's routes from a model of springs, 2 runs: 3 to 5 s each on 2 vCPUs (AMD EPYC, Intel Xeon).", "searches for saddles and their ends with a learned potential, and not DFT, 2 runs (249 atoms): 105 to 123 s each on one shared H100.", "r²SCAN single point in our DFT code, 14 runs (249 atoms): 57 to 169 s each on 16 vCPUs (AMD EPYC, Intel Xeon, Intel Xeon 6975P-C).", "r²SCAN relaxation of a reaction's end in our DFT code, 28 runs (249 atoms): 186 to 1,355 s each on 16 vCPUs (AMD EPYC, AMD EPYC 9755, Intel Xeon, Intel Xeon 6975P-C, Intel Xeon Platinum 8375C).", "search of the reaction's routes with the learned potential PET-MAD, 2 runs (249 atoms): 887 to 955 s each on 16 vCPUs (AMD EPYC, Intel Xeon).", "r²SCAN elastic band in our DFT code, 5 runs (249 atoms): 1,028 to 2,883 s each on 32 vCPUs (AMD EPYC, Intel Xeon).", "r²SCAN relaxation of a reaction's end in our DFT code (247 atoms): 15 s on one H100.", "r²SCAN single point with a search for lower states in our DFT code (247 atoms): 16 s on one H100.", "HSE06 relaxation in our DFT code (247 atoms): 280 s on 32 vCPUs (AMD EPYC).", "HSE06 single point with a search for lower states in our DFT code (247 atoms): 54 s on one H200.", "HSE06 relaxation of a reaction's end in our DFT code, 2 runs (249 atoms): 282 to 872 s each on 32 vCPUs (AMD EPYC, Intel Xeon).", "HSE06 elastic band in our DFT code (249 atoms): 188 s on one H100.", "HSE06 single point with a search for lower states in our DFT code, 5 runs (247 to 249 atoms): 55 to 78 s each on one H100.", "HSE06 relaxation of a reaction's end in our DFT code (247 atoms): 25 s on one H100.", "HISS single point with a search for lower states in our DFT code, 5 runs (247 to 249 atoms): 71 to 140 s each on one H100.", "HISS single point with a search for lower states in our DFT code (247 atoms): 81 s on one H200.", "RPBE single point with a search for lower states in our DFT code, 5 runs (247 to 249 atoms): 78 to 461 s each on 32 vCPUs (AMD EPYC, Intel Xeon).", "RPBE single point with a search for lower states in our DFT code (247 atoms): 13 s on one H100.", "r²SCAN+rVV10 single point with a search for lower states in our DFT code, 5 runs (247 to 249 atoms): 88 to 183 s each on 32 vCPUs (AMD EPYC).", "r²SCAN+rVV10 single point with a search for lower states in our DFT code (247 atoms): 15 s on one H100.", "r²SCAN displacements of hydrogen in our DFT code, 3 runs (249 atoms): 1,099 to 1,600 s each on 16 vCPUs (Intel Xeon)."]}